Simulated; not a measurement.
{"formula": "RbAgCeBr6", "space_group": "P-31c", "property": "relaxed structure and formation energy", "method": {"name": "r²SCAN+rVV10", "program": "dft", "known_error": "On compounds with a large volume per atom in our tests, it missed measured formation enthalpies by 0.06 eV per atom and volumes by 1.7% on average. Its competing phases and elements may have used any of our builds. Put on one zero, their energies agreed within 0.13 meV per atom in nine of ten, but about one magnetic run in fifty ended in another state."}, "notes": ["The hull is built from a list of measured and predicted phases of these elements, in the same method. Most of those were relaxed by a learned potential and then loosely by DFT, which in a few left the potential's cell as it was.", "In our tests the cohesive energies of 22 transition metals missed by 0.4 eV per atom on average, and a compound carries its elements' errors in proportion.", "The formation energy is relative to bcc Rb, fcc Ag, fcc Ce and solid Br₂.", "Our list of phases has no other structure of this formula, so none was compared.", "r²SCAN leaves the 4f electron of trivalent Ce at the Fermi level, which can make an insulator a metal. A partly filled 4f shell has several states in r²SCAN, and a calculation can end in one that is up to 0.1 eV per atom above the lowest.", "r²SCAN+rVV10 puts Cu's and Ag's filled d levels too high, so such a compound's gap is typically 1 to 2 eV too narrow, and can close."], "caution": "Some of these results are doubtful; see the notes after them.", "structure": {"cell": {"a": 7.162, "c": 15.08}, "sites": [["Rb", "2b", 0, 0, 0], ["Ag", "2c", "1/3", "2/3", 0.25], ["Ce", "2d", "2/3", "1/3", 0.25], ["Br", "12i", 0.0054, 0.366, 0.6406]], "relaxed_in": "r²SCAN+rVV10", "before_relaxation": {"source": "a calculated one from the Alexandria database", "space_group": "P-31c", "cell": {"a": 7.335, "c": 15.469}, "sites": [["Rb", "2b", 0, 0, 0], ["Ag", "2c", "1/3", "2/3", 0.25], ["Ce", "2d", "2/3", "1/3", 0.25], ["Br", "12i", 0.0092, 0.3717, 0.643]]}}, "values": {"formation_energy_eV_per_atom": -1.509, "energy_above_hull_meV_per_atom": 44, "cohesive_energy_eV_per_atom": 3.42, "band_gap_eV": 0.71, "gap_is_direct": true, "least_direct_gap_eV": 0.71, "density_g_per_cm3": 4.03, "volume_Å3_per_atom": 37.21, "magnetic_order": "none", "dimensions_of_bonding": 3, "is_polar": false, "nearest_neighbours_Å": {"Ce–Br": 2.8, "Ag–Br": 2.84, "Rb–Br": 3.36}, "neighbours": {"Rb": "6 Br at 3.36 Å [RbBr₆ octahedron, angles 84 to 96°]", "Ag": "6 Br at 2.84 Å [AgBr₆ octahedron, angles 85 to 96°]", "Ce": "6 Br at 2.80 Å [CeBr₆ octahedron, angles 87 to 96°]", "Br": "1 Ce at 2.80 Å, 1 Ag at 2.84 Å and 1 Rb at 3.36 Å"}, "lowest_mixture_of_other_formulas": [{"formula": "Rb2CeBr6", "space_group": "P2_1/c", "share_of_atoms": 0.5, "formation_energy_eV_per_atom": -1.926, "structure_is_from": "Alexandria"}, {"formula": "Ag3Br4", "space_group": "C2/m", "share_of_atoms": 0.259, "formation_energy_eV_per_atom": -0.397, "structure_is_by_analogy": true}, {"formula": "CeBr3", "space_group": "P6_3/m", "share_of_atoms": 0.148, "formation_energy_eV_per_atom": -2.185, "structure_is_from": "the Materials Project"}, {"formula": "CeBr4", "space_group": "I4_1/a", "share_of_atoms": 0.093, "formation_energy_eV_per_atom": -1.754, "structure_is_by_analogy": true}], "energy_above_that_mixture_meV_per_atom": 44}, "notes_on_the_results": {"notes": ["DFT reaches this structure both by itself and after a learned potential has taken the relaxation's first steps. No distortion of lower symmetry was looked for, except any that an order of spins or orbitals brings, so the crystal may be unstable against one.", "Through its 6 Br, Ag shares edges with 3 Ce. Through its 6 Br, Ce shares edges with 3 Ag. That count leaves out Rb.", "No moments survive from a start with parallel spins.", "The band gap is direct, at a point near k = (0.66, −0.32, 0.35). The conduction bands are as low at Γ, to within 0.01 eV. Here k is in the reciprocal axes of the conventional cell.", "Its Ce comes out tetravalent, with no moment, which is doubtful in a compound without N, O, F or Cl: in our tests Ce was trivalent in all 30 such compounds that had a gap and a measured structure, though most of their formulas ask for that. So the real crystal, if it exists, may have moments on Ce, and then a narrower gap or none, whatever the method's usual error."]}, "run_times": {"relaxation_and_ground_state": ["The learned potential PET-MAD, first guess at the structure, which DFT may not use (18 atoms): 11 s on 4 vCPUs (Intel Xeon).", "r²SCAN+rVV10 single point, 2 runs (18 atoms, 18 k-points, spin-polarised): 39 to 43 s each on 4 vCPUs (Intel Xeon).", "r²SCAN+rVV10 single point, 2 runs (18 atoms, 96 k-points): 13 to 16 s each on 16 vCPUs (Intel Xeon).", "r²SCAN+rVV10 relaxation, 4 runs (18 atoms): from 7 s (18 k-points, 4 steps) to 26 s (32 k-points, 9 steps) on 16 vCPUs, summing to 59 s.", "r²SCAN+rVV10 single point with band energies, 3 runs (18 atoms, 48 k-points): from 8 s (bands at 16 k-points) to 25 s (bands at 42 k-points) on 16 vCPUs, summing to 52 s.", "Together these used 44 vCPU-minutes."]}}